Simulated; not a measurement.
{"series": "Adatoms on Cu(100) with a quarter monolayer of N", "what_changes": "the adatom", "about": "These values are gathered from the members' own records, and the series may have further members that aren't given here. A pair of members is compared in the methods that have both. The methods disagree on it if two put it in opposite orders, each by more than any stated margin, and it's otherwise too close to tell if one is within that margin. Signs are counted likewise. A percentage is null where the mean size is within the margin. Agreement between methods doesn't show that they're right.", "quantities": [{"quantity": "barrier for hopping, in the easiest direction, in eV", "methods_and_checks": ["Plane-wave PAW in the DFT code. Sites and paths were searched on a learned potential that was corrected to each member's first method, and were converged in every semilocal one, while any hybrid's values are single points. A barrier for hopping is the highest saddle on the lowest route that was found from the adatom's lowest site to a copy of it, less that site's energy. On flat faces, mostly of metals, r²SCAN+rVV10's barriers have a median error of 26% against 87 measurements, which misses our mark of 20%. No strained, capped, alloyed or partly covered metal was among them."], "members": [{"member": "Co", "note": "Its own record lists a doubt, and the adatom is only metastable on the surface. A rearranged structure has an adsorption energy of -3.50 eV in r²SCAN+rVV10.", "r²SCAN+rVV10": 0.26, "PBEsol": 0.364, "RPBE": 0.406}, {"member": "Cu", "r²SCAN+rVV10": 0.778, "PBEsol": 0.796, "RPBE": 0.692}, {"member": "Mo", "note": "Its own record lists a doubt, and the adatom is only metastable on the surface. A rearranged structure has an adsorption energy of -4.88 eV in r²SCAN+rVV10.", "r²SCAN+rVV10": 1.252, "PBEsol": 1.393, "RPBE": 1.528}, {"member": "Ru", "r²SCAN+rVV10": 0.895, "PBEsol": 0.91, "RPBE": 0.841}, {"member": "W", "note": "Its own record lists a doubt, and the adatom is only metastable on the surface. A rearranged structure has an adsorption energy of -6.82 eV in r²SCAN+rVV10.", "r²SCAN+rVV10": 1.64, "PBEsol": 1.644, "RPBE": 1.877}], "agreement": {"margin": 0.02, "all methods": {"on_each_member's_sign": {"agree": 5, "disagree": 0}, "on_each_pair's_order": {"agree": 10, "disagree": 0}}, "PBEsol against r²SCAN+rVV10": {"on_each_member's_sign": {"agree": 5, "disagree": 0}, "on_each_pair's_order": {"agree": 10, "disagree": 0}, "mean_difference": 0.0564, "mean_absolute_difference_as_percent_of_the_mean_size": 5.8, "mean_absolute_difference_in_changes_between_members_as_percent_of_their_mean_size": 11.2}, "RPBE against r²SCAN+rVV10": {"on_each_member's_sign": {"agree": 5, "disagree": 0}, "on_each_pair's_order": {"agree": 10, "disagree": 0}, "mean_difference": 0.104, "mean_absolute_difference_as_percent_of_the_mean_size": 16.6, "mean_absolute_difference_in_changes_between_members_as_percent_of_their_mean_size": 31.4}}}, {"quantity": "adsorption energy, in eV", "methods_and_checks": ["Plane-wave PAW in the DFT code. Sites and paths were searched on a learned potential that was corrected to each member's first method, and were converged in every semilocal one, while any hybrid's values are single points. An adsorption energy is from the clean slab and the free atom, and is negative where the atom binds. Against 26 measured adsorption energies of metal atoms, nearly all on metals, r²SCAN+rVV10's median error is 26% (0.53 eV; always guessing the measured median gives 15%), and it binds too strongly in 21. That misses our mark of 10%."], "members": [{"member": "Co", "note": "Its own record lists a doubt, and the adatom is only metastable on the surface. A rearranged structure has an adsorption energy of -3.50 eV in r²SCAN+rVV10.", "r²SCAN+rVV10": -3.188, "PBEsol": -3.963, "RPBE": -2.951}, {"member": "Cu", "r²SCAN+rVV10": -3.102, "PBEsol": -3.058, "RPBE": -2.259}, {"member": "Mo", "note": "Its own record lists a doubt, and the adatom is only metastable on the surface. A rearranged structure has an adsorption energy of -4.88 eV in r²SCAN+rVV10.", "r²SCAN+rVV10": -4.739, "PBEsol": -5.736, "RPBE": -5.009}, {"member": "Ru", "r²SCAN+rVV10": -4.576, "PBEsol": -5.58, "RPBE": -4.396}, {"member": "W", "note": "Its own record lists a doubt, and the adatom is only metastable on the surface. A rearranged structure has an adsorption energy of -6.82 eV in r²SCAN+rVV10.", "r²SCAN+rVV10": -6.617, "PBEsol": -7.288, "RPBE": -6.579}], "agreement": {"margin": 0.02, "all methods": {"on_each_member's_sign": {"agree": 5, "disagree": 0}, "on_each_pair's_order": {"agree": 10, "disagree": 0}}, "PBEsol against r²SCAN+rVV10": {"on_each_member's_sign": {"agree": 5, "disagree": 0}, "on_each_pair's_order": {"agree": 10, "disagree": 0}, "mean_difference": -0.681, "mean_absolute_difference_as_percent_of_the_mean_size": 15.7, "mean_absolute_difference_in_changes_between_members_as_percent_of_their_mean_size": 28.2}, "RPBE against r²SCAN+rVV10": {"on_each_member's_sign": {"agree": 5, "disagree": 0}, "on_each_pair's_order": {"agree": 10, "disagree": 0}, "mean_difference": 0.206, "mean_absolute_difference_as_percent_of_the_mean_size": 7.1, "mean_absolute_difference_in_changes_between_members_as_percent_of_their_mean_size": 28.3}}}]}